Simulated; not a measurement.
{"formula": "CsRbYb2Bi2", "space_group": "P4mm", "property": "refractive index and optical absorption", "method": {"name": "r²SCAN+rVV10 by independent particles, moved to HSE06's gap, without excitons, local fields, phonons or spin–orbit coupling", "program": "dft", "known_error": "We have no test on compounds of ytterbium, and in our tests on 54 other crystals with direct gaps over 1.2 eV, it missed the refractive index measured below the gap by 3% on average."}, "notes": ["The onsets share the error of HSE06's gap. In our tests on two compounds of divalent ytterbium, HSE06's gap without spin–orbit coupling was 0.3 and 0.85 eV narrower than the measured one.", "HSE06 puts ytterbium's filled 4f levels too high, so a gap that starts from them is too narrow, and far too narrow with the coupling.", "The remaining notes are on the crystal's structure and ground state.", "r²SCAN binds trivalent Yb too weakly, by about 0.6 eV for each Yb atom beyond its usual error, and divalent YbCl₂ by 0.4, in our tests against measurement.", "r²SCAN puts ytterbium's filled 4f states too high, so the real gap may be much wider than r²SCAN's.", "With spin–orbit coupling a gap in r²SCAN+rVV10 is usually too narrow, so it needn't be nearer the real one than the gap without."], "caution": "Some of these results are doubtful; see the notes after them.", "values": {"refractive_index_at_long_wavelengths": 2.65, "electronic_permittivity": 7.02, "refractive_index_at_589_nm": 2.74, "refractive_index_at_589_nm_by_polarisation": {"across c": 2.76, "along c": 2.7}, "birefringence_at_long_wavelengths": 0.095, "birefringence_at_589_nm": 0.061, "abbe_number": null, "onset_of_direct_absorption_at_1_per_μm_eV": 1.45, "onset_above_band_gap_eV": 0.14, "onset_of_direct_absorption_at_10_per_μm_eV": 1.77, "direct_absorption_at_589_nm_per_μm": 15, "efficiency_of_an_ideal_solar_cell_0.5_μm_thick_by_direct_absorption_percent": 29.2}, "structure": {"cell": {"a": 5.376, "c": 8.826}, "sites": [["Cs", "1a", 0, 0, 0], ["Rb", "1b", 0.5, 0.5, 0.2726], ["Yb", "2c", 0.5, 0, 0.6337], ["Bi", "1a", 0, 0, 0.438], ["Bi", "1b", 0.5, 0.5, 0.831]], "relaxed_in": "r²SCAN+rVV10", "starting_structure": "a calculated one from the Open Quantum Materials Database"}, "ground_state": {"method": "r²SCAN+rVV10", "program": "dft", "energy_above_hull_meV_per_atom": 3, "magnetic_order": "none"}, "notes_on_the_results": {"notes": ["The shift to HSE06's gap, of 1.21 eV, is probably set by d or f levels. It would then be false for the other transitions, and this spectrum far from the real one.", "Every transition is moved up by 1.21 eV, which makes the least direct gap 1.39 eV, as in HSE06. The band gap in HSE06 is 1.31 eV, and without phonons nothing is absorbed between the two.", "The transition across r²SCAN+rVV10's least direct gap, at Γ, is weak: its Kane energy 2|p|²/m is 0.01 eV, as a mean over polarisations (0.02 across c and 0.00 along c). That is summed over the 7 transitions within about 0.03 eV of the lowest. The first transition at that point whose mean Kane energy is 1 eV or more lies 1.89 eV higher.", "The polarisations' onsets lie close together: their spread, from where one reaches 1 per μm to where all do, is 0.06 eV.", "Up to 8 eV, the mean ε₂, smoothed by 0.1 eV, has peaks of 4.8 at 1.9 eV and 12 at 4.4 eV.", "Light of 589 nm lies above the direct gap, so the index there is the real part of a complex one, which we haven't tested and which can change fast with the wavelength. The mean index doesn't rise from 656 nm to 486, where it is 2.94 and 2.50, so it has no Abbe number.", "The mean indices, the absorption, its onsets and the efficiency are from n and k averaged over the three principal polarisations, whose permittivities are the eigenvalues of the complex tensor. The electronic permittivity is the mean of those eigenvalues in the static limit, and so needn't be the mean index squared. At 589 nm the three polarisations have indices of 2.70, 2.76 and 2.76, and coefficients 4πk/λ of 12, 17 and 17 per μm. Where the polarisations differ much, a real film or powder can be far from their mean, depending on its grains' size and orientation.", "Sunlight (AM1.5G) offers 35.6 mA/cm² above the band gap of 1.31 eV, of which a film 500 nm thick on a mirror, with no reflection at its front, absorbs 31.4 by direct transitions. With only the radiative loss of a perfect absorber with that gap, a film's efficiency would be 29.2%. That is as uncertain as the absorption near the edge.", "The shift exceeds the gap that it corrects, so the strength of the absorption near the edge is uncertain. If p, d or f levels of Bi form a band edge, spin–orbit coupling mixes them, which can brighten a weak or forbidden transition, though not one that parity forbids. r²SCAN+rVV10 misplaces the f levels of Yb, so the transitions from or to them are unreliable.", "Spin–orbit coupling, which is left out, narrows the least direct gap by 0.50 eV, and may move the onsets by as much. A solar cell's efficiency could be far from this one."]}, "run_times": {"this_property": ["HSE06 single point with band energies (6 atoms, 75 k-points, bands at 5 k-points): 1.9 min on 16 vCPUs (Intel Xeon).", "r²SCAN+rVV10 single point with independent-particle optics (6 atoms, 128 k-points, 101 bands, k·p interpolation between the k-points): 97 s on 4 vCPUs (Intel Xeon).", "r²SCAN+rVV10 single point with independent-particle optics (6 atoms, 128 k-points, 1 k-point for the optics, 20 empty bands): 55 s on 4 vCPUs (Intel Xeon).", "Together these used 40 vCPU-minutes."]}}